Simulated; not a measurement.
{"formula": "MgAl2O4", "space_group": "R3m", "property": "band gap", "method": {"name": "HSE06, without phonons or spin–orbit coupling, but for the values that name the coupling", "program": "dft"}, "structure": {"cell": {"a": 5.701, "c": 56.127}, "sites": [["Mg", "3a", 0, 0, 0], ["Mg", "3a", 0, 0, 0.0605], ["Mg", "3a", 0, 0, 0.1549], ["Mg", "3a", 0, 0, 0.3114], ["Mg", "3a", 0, 0, 0.4046], ["Mg", "3a", 0, 0, 0.561], ["Mg", "3a", 0, 0, 0.8106], ["Mg", "3a", 0, 0, 0.9051], ["Al", "3a", 0, 0, 0.2496], ["Al", "3a", 0, 0, 0.5002], ["Al", "3a", 0, 0, 0.656], ["Al", "3a", 0, 0, 0.7504], ["Al", "9b", 0.1623, 0.8377, 0.1138], ["Al", "9b", 0.1621, 0.8379, 0.8639], ["Al", "9b", 0.1639, 0.8361, 0.3637], ["Al", "9b", 0.1642, 0.8358, 0.6142], ["O", "3a", 0, 0, 0.0953], ["O", "3a", 0, 0, 0.2165], ["O", "3a", 0, 0, 0.3453], ["O", "3a", 0, 0, 0.4669], ["O", "3a", 0, 0, 0.5961], ["O", "3a", 0, 0, 0.7176], ["O", "3a", 0, 0, 0.8454], ["O", "3a", 0, 0, 0.9637], ["O", "9b", 0.1463, 0.8537, 0.6774], ["O", "9b", 0.1604, 0.8396, 0.1782], ["O", "9b", 0.1597, 0.8403, 0.4282], ["O", "9b", 0.1634, 0.8366, 0.9281], ["O", "9b", 0.1793, 0.8207, 0.048], ["O", "9b", 0.1803, 0.8197, 0.5487], ["O", "9b", 0.1804, 0.8196, 0.7985], ["O", "9b", 0.1857, 0.8143, 0.3003]], "relaxed_in": "r²SCAN", "starting_structure": "a calculated one from the Materials Project"}, "values": {"band_gap_eV": 6.37, "gap_type": "direct", "valence_top_at": "Γ", "conduction_bottom_at": "Γ", "least_direct_gap_eV": 6.37, "band_gap_with_spin_orbit_eV": 6.36}, "ground_state": {"method": "r²SCAN", "program": "dft", "energy_above_hull_meV_per_atom": 31, "band_gap_eV": 5.37, "magnetic_order": "none"}, "notes_on_the_results": {"notes": ["The gap with spin–orbit coupling is HSE06's, less the 0.01 eV that the coupling takes from the gap in r²SCAN on this structure.", "The remaining notes are on the crystal's structure and ground state.", "The crystal lies 31 meV per atom above another structure of this formula, a measured one (COD 9005807) in space group Fd-3m."], "on_the_method": {"known_error": "In our tests on 19 crystals other than halides to which it gave over 6 eV, HSE06 missed the measured gap, mostly an edge of absorption, by 0.65 eV on average, and was usually too narrow."}}, "run_times": {"this_property": ["HSE06 single point with band energies (56 atoms, 16 k-points, bands at 2 k-points): 2.6 min on 16 vCPUs (Intel Xeon).", "r²SCAN+SOC single point with band energies (56 atoms, 16 k-points, with a search for the band edges over many further k-points): 2.1 min on 16 vCPUs (Intel Xeon).", "Together these used 75 vCPU-minutes.", "Of these, the runs added for a study of the band edges with spin–orbit coupling (methods run: r²SCAN+SOC) used 34 vCPU-minutes.", "A calculation may also rest on runs that weren't added for it."]}}